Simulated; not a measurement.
{"formula": "LaNbSi3", "space_group": "P6_3/mmc", "property": "Bader charges", "method": {"name": "r²SCAN, with Bader's analysis of the density", "program": "our DFT code", "known_error": "In our tests on over 100 crystals, our DFT code's and VASP's mean charges of an element differed by 0.01 e in the median, and by about 0.3 e at most, in perchlorates, where our DFT code's match a calculation with all the electrons."}, "notes": ["A Bader charge is not an oxidation state: in a salt it's usually smaller, and in an alloy it also counts how the atoms share the space.", "Our own script averages the atoms' charges, and gives any maximum of the density on a bond between two like atoms of a non-metal or metalloid to those atoms.", "Electrons between the atoms, as in an electride, count as an atom's unless the density has a maximum there."], "values": {"mean_charges_e": {"La": 1.53, "Nb": 0.8, "Si": -0.78}, "mean_basin_volumes_Å3": {"La": 20.7, "Nb": 15.9, "Si": 20.4}}, "structure": {"cell": {"a": 6.22, "c": 5.836}, "sites": [["La", "2c", "1/3", "2/3", 0.25], ["Nb", "2a", 0, 0, 0], ["Si", "6h", 0.7958, 0.5916, 0.25]], "relaxed_in": "r²SCAN", "starting_structure": "a calculated one from the Alexandria database"}, "ground_state": {"method": "r²SCAN", "program": "our DFT code", "energy_above_hull_meV_per_atom": 7, "magnetic_order": "none"}, "run_times": {"this_property": ["Our DFT code, r²SCAN single point with Bader charges (10 atoms, 576 k-points): 20 s on 4 vCPUs (AMD EPYC)."]}}